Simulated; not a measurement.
{"formula": "SrSF", "space_group": "Cmce", "property": "Seebeck coefficient against doping and temperature", "of": {"carriers": "holes"}, "method": {"name": "Boltzmann equation at a constant relaxation time, on r²SCAN's bands with spin–orbit coupling", "program": "The DFT code and BoltzTraP2 26.3.1", "known_error": "In our only tests with gaps over 1 eV in r²SCAN, on three oxides and TiCoSb, whose gaps reach 2.2 eV, it fell short of all 14 measured coefficients, typically by a third."}, "notes": ["BoltzTraP2 interpolated the bands from 580 k-points that symmetry leaves distinct, and misses further points near the edges by about 2 meV.", "Each mass is that of one parabolic band with as many holes and the same conductivity or Seebeck coefficient.", "While one sign of carrier conducts, the coefficient depends on how the relaxation time changes with energy, and not on its length. The second set of values has scattering in proportion to the density of states, which in doped crystals missed measurements by more, nearly always falling short, and sometimes had the wrong sign.", "The highest power factor is sought among the dopings of 10¹⁷ to 10²¹ per cm³ that give the coefficient the carriers' own sign, and leave the Fermi level within 0.5 eV of the gap.", "Doping only moves the Fermi level in the static crystal's bands, which is crude at 10²¹ per cm³. Phonon drag and polarons are left out, and whether the crystal can be so doped or so heated isn't calculated.", "The remaining notes are on the crystal's structure and ground state.", "The gap in r²SCAN is typically 20 to 30% too narrow, by our tests."], "caution": "Some of these results are doubtful; see the notes after them.", "values": {"net_doping_per_cm3": [1e+18, 1e+19, 1e+20, 1e+21], "seebeck_coefficient_microvolt_per_K": {"300 K": [552, 354, 159, 24], "600 K": [614, 416, 219, 48], "900 K": [650, 452, 254, 71]}, "seebeck_coefficient_with_scattering_by_density_of_states_microvolt_per_K": {"300 K": [538, 341, 153, 20], "600 K": [606, 408, 212, 41], "900 K": [642, 443, 245, 60]}, "seebeck_coefficient_by_axis_microvolt_per_K": {"a": {"300 K": [477, 279, 87, 9], "600 K": [538, 340, 144, 19], "900 K": [576, 378, 181, 35]}, "b": {"300 K": [552, 354, 158, 24], "600 K": [614, 416, 218, 49], "900 K": [650, 451, 254, 71]}, "c": {"300 K": [553, 355, 160, 24], "600 K": [615, 416, 219, 48], "900 K": [650, 452, 254, 71]}}, "conductivity_over_relaxation_time_1e18_per_ohm_m_s": {"300 K": [0.035, 0.35, 3.5, 31], "600 K": [0.034, 0.34, 3.4, 31], "900 K": [0.033, 0.33, 3.3, 30]}, "conductivity_over_relaxation_time_by_axis_1e18_per_ohm_m_s": {"a": {"300 K": [0.00026, 0.0025, 0.017, 0.03], "600 K": [0.00014, 0.0014, 0.011, 0.031], "900 K": [9.5e-05, 0.00094, 0.0081, 0.031]}, "b": {"300 K": [0.053, 0.53, 5.3, 47], "600 K": [0.051, 0.51, 5.1, 46], "900 K": [0.05, 0.5, 5.0, 45]}, "c": {"300 K": [0.053, 0.52, 5.2, 46], "600 K": [0.051, 0.51, 5.1, 46], "900 K": [0.05, 0.5, 4.9, 45]}}, "fermi_level_below_the_valence_band_top_eV": {"300 K": [-0.11, -0.05, 0.03, 0.29], "600 K": [-0.26, -0.14, -0.01, 0.29], "900 K": [-0.43, -0.25, -0.05, 0.28]}, "conductivity_mass_in_electron_masses": {"300 K": [0.8, 0.8, 0.81, 0.91], "600 K": [0.82, 0.82, 0.83, 0.92], "900 K": [0.85, 0.85, 0.85, 0.94]}, "seebeck_mass_in_electron_masses": {"300 K": [1.6, 1.6, 1.4, 0.8], "600 K": [1.3, 1.3, 1.2, 0.81], "900 K": [1.1, 1.1, 1.1, 0.81]}, "highest_power_factor_over_relaxation_time_1e10_W_per_m_K2_s": {"300 K": 8.8, "600 K": 17, "900 K": 25}, "doping_at_that_power_factor_per_cm3": {"300 K": 9e+19, "600 K": 2e+20, "900 K": 3e+20}, "seebeck_coefficient_at_that_power_factor_microvolt_per_K": {"300 K": 165, "600 K": 170, "900 K": 169}, "gap_of_these_bands_eV": 2.0}, "structure": {"cell": {"a": 13.201, "b": 6.047, "c": 6.042}, "sites": [["Sr", "8d", 0.1489, 0, 0], ["S", "8f", 0, 0.1234, 0.3766], ["F", "8e", 0.25, 0.2573, 0.25]], "relaxed_in": "r²SCAN", "starting_structure": "a calculated one from the Alexandria database"}, "ground_state": {"method": "r²SCAN", "program": "dft", "energy_above_hull_meV_per_atom": 13, "magnetic_order": "none"}, "notes_on_the_results": {"notes": ["The bands have a gap of 2.00 eV, against a gap of 2.00 eV without spin–orbit coupling.", "Within 0.3 eV of their top, the valence bands have maxima at the zone-boundary point k = (1, 0, 0) (one valley). Here k is in the reciprocal axes of the conventional cell. Valleys with a barrier of under 15 meV between them count as one.", "The values without an axis are for grains of all orientations side by side. It can conduct under 5% as well along a as it does at best, so the coefficient there is of little use."]}, "run_times": {"this_property": ["r²SCAN+SOC single point with band energies, 4 runs (12 atoms, 36 k-points): from 15 s (bands at 36 k-points) to 62 s (bands at 258 k-points) on 16 vCPUs (AMD EPYC), summing to 2.7 min.", "BoltzTraP2, band interpolation and Boltzmann transport (12 atoms, 4 bands, 580 irreducible k-points): 11 s on 4 vCPUs (Intel Xeon).", "BoltzTraP2, band interpolation and search for valleys (12 atoms, 4 bands, 580 irreducible k-points): 10 s on 4 vCPUs (Intel Xeon).", "Together these used 45 vCPU-minutes."]}}